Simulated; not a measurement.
{"step": "SiH3Cl* → SiH2Cl* + H*", "covered_by": "Co*, 6 in the cell, or 5.4 a nm²", "face": "CoSi₂(111)", "about": "Part of a network of reactions for the thermal atomic layer deposition of CoSi2 on itself. The slab was cut from the crystal at rev-vdW-DF2's lattice (a = 5.349 Å), and is 10.7 Å thick, with its lowest 50% of atoms held and Si outermost. In rev-vdW-DF2 it had the lowest surface energy of 18 endings of 9 low-index faces that aren't polar, each in its smallest cell, at chemical potentials midway between those of the film's equilibria with its two neighbouring solids. In rev-vdW-DF2's tests of this slab with Cl, CO and an adatom, a finer k-mesh than the energies' moved an energy of adsorption by up to 0.02 eV (1.6%), a wider cell (where the site was the same) by 0.01 eV (1.2%), and more held layers by 0.09 eV (7.5%), where the percentages are of those energies' mean size.", "method": "Plane-wave PAW DFT in our DFT code. rev-vdW-DF2 made the structures and vibrations, from starts that learned potentials proposed, and r²SCAN+rVV10, optB88-vdW and RPBE are single points on those structures. optB88-vdW is close kin to rev-vdW-DF2, so their agreement shows little. RPBE has no dispersion, so it binds large fragments too weakly, to the slab and to each other. A star marks what is adsorbed. Energies are electronic, with no zero-point energy unless they say so. PET-MAD ran with D3 dispersion. The slab is Co36Si72, with its lowest 54 atoms held, in a cell of 1.12 nm² by 27.5 Å, with a dipole correction. Its k-mesh is 2×2 shifted for structures and 3×3 shifted for energies, which are extrapolated from a Gaussian smearing of 0.2 eV. Each energy had a search for lower electronic states. rev-vdW-DF2's also tested for a magnet, and the other methods have spin only where it found one. But r²SCAN+rVV10, which favours magnets, was tried with spin on this layer in any case. In a bond or a structure the slab's atoms are marked (s) and the layer's (l), and z is from the slab's highest atom under the layer alone. Atoms count as bonded within 1.22 times the sum of their covalent radii plus 0.1 Å, and hollows of different stacking aren't told apart. Wavenumbers are with the slab held still, so by the reduced mass the stretch of a bond to one of its atoms is too low, by up to about half where that atom is much the lighter. The layer is held still too, so the stretch of a heavy atom's bond to one of its light atoms can be several times too low. The layer serves as the surface. Its atoms stay near their places in the lowest arrangement found in which all touch the slab, and none of the slab's moves by over about 1.8 Å. Each energy is taken against that layer alone. Whatever the equation names is added to the whole layer. Whether such a layer would form, or last at a process's temperature, isn't tested here. Each reactant and product is at its lowest found, in a cell of its own with the whole layer.", "the_layer_alone_in_rev-vdW-DF2": {"copies_by_their_bonds": {"Co to 3 Co and 4 Si": 6}}, "search": "The learned potential PET-MAD began 18 scans and 40 guesses with the bonds half made, and refined the lowest. DFT tried 2 of its lowest paths, and a lower one may exist. Moves between sites are taken to be faster than the step.", "known_errors": ["Against 15 barriers of small molecules on Ru, Rh, Ir and NiAl, derived from measurements (three are those of functionals that match molecular beams, one of them RPBE), the mean absolute error was 0.41 eV (46% of the mean size) in rev-vdW-DF2, 0.50 (55%) in r²SCAN+rVV10, 0.35 (39%) in optB88-vdW and 0.16 (18%) in RPBE. On average rev-vdW-DF2 put the 7 from the gas 0.56 eV (77%) too low, the 5 splittings on the surface 0.29 eV (31%) too low and the 3 recombinations 0.28 eV (22%) too high. In rev-vdW-DF2, 29 differences between them of over 0.2 eV (0.87 on average) were 58% off, and 86% had the right sign. So rev-vdW-DF2 missed our pass mark (0.2 eV and 25%, with differences under 50% off and 85% right in sign). RPBE met it. Trends between faces are barely tested. No measured case had a halogen, a precursor or a large ligand, or was on Mo or a silicide.", "That check is of clean faces. Among spectators only two values were checked, water's binding among O on Ru and CO's barrier to burning among O on Rh (with 0.44 of a layer, against the measured 0.5), and the mean absolute error was 0.18 eV (20% of the mean size) in rev-vdW-DF2, 0.33 (37%) in r²SCAN+rVV10, 0.18 (21%) in optB88-vdW and 0.27 (30%) in RPBE. These are too few for a pass.", "A lower arrangement may exist. A fragment that is no step's reactant has seldom had such a start.", "Of 161 random states and tops on covered faces, a search twice as long from another seed found one lower by over 0.1 eV for 29 (18%), by 1.12 eV at most, and only a higher one for 25. It found one for 1 of the 2 that had none.", "In 14 random cases with no spin in the narrower cells, VASP's r²SCAN+rVV10 gave the saddles' heights over their two ends within 0.008 eV of this program's on average (1.0% of their mean size), and 0.04 eV at worst."], "outcome": "The top is a saddle that was converged on DFT's forces, with a negative curvature along its mode. DFT relaxations from its two sides gave the structures before and after it. Those could stop at 0.05 eV/Å, so either may be a shelf and no true minimum.", "top_above_the_reactants_eV": {"covered": {"rev-vdW-DF2": 0.0, "r²SCAN+rVV10": 0.01, "optB88-vdW": -0.01, "RPBE": 0.0, "range": "0.02 eV, of values near zero (0.02 eV without RPBE)"}, "clean": {"rev-vdW-DF2": 0.33, "r²SCAN+rVV10": 0.24, "optB88-vdW": 0.39, "RPBE": 0.4}}, "top_above_the_free_molecule_eV": {"covered": {"rev-vdW-DF2": -2.34, "r²SCAN+rVV10": -2.4, "optB88-vdW": -2.21, "RPBE": -1.42, "range": "0.98 eV, 47% of their mean size (0.19 eV without RPBE)", "signs": "agree"}, "clean": {"rev-vdW-DF2": 0.04, "r²SCAN+rVV10": -0.06, "optB88-vdW": 0.02, "RPBE": 0.54}}, "top_above_the_products_eV": {"covered": {"rev-vdW-DF2": 0.36, "r²SCAN+rVV10": 0.56, "optB88-vdW": 0.16, "RPBE": 0.37, "range": "0.40 eV, 110% of their mean size (0.40 eV without RPBE)"}, "clean": {"rev-vdW-DF2": 1.38, "r²SCAN+rVV10": 1.55, "optB88-vdW": 1.27, "RPBE": 1.22}}, "reaction_energy_eV": {"covered": {"rev-vdW-DF2": -0.36, "r²SCAN+rVV10": -0.55, "optB88-vdW": -0.17, "RPBE": -0.37, "range": "0.38 eV, 105% of their mean size (0.38 eV without RPBE)", "signs": "agree"}, "clean": {"rev-vdW-DF2": -1.05, "r²SCAN+rVV10": -1.31, "optB88-vdW": -0.88, "RPBE": -0.82}}, "rise_of_the_top_from_the_clean_face_eV": {"rev-vdW-DF2": -2.38, "r²SCAN+rVV10": -2.35, "optB88-vdW": -2.23, "RPBE": -1.96, "range": "0.42 eV, 19% of their mean size (0.15 eV without RPBE)", "signs": "agree"}, "rates": {"about": "By transition-state theory, at kT/h over the highest in free energy of the top and the two sides, with no tunnelling, diffusion or count of equivalent paths. Where two fragments meet, a constant is per site, and is to be multiplied by both coverages. The adsorbate's atoms vibrate harmonically on a rigid slab, with imaginary modes and those under 50 cm⁻¹ raised to that, which understates the entropy of what is loosely bound. They leave out the layer's own vibrations and the entropy of its arrangements.", "°C": [200, 300, 400], "forward": {"rev-vdW-DF2_zero_point_change_to_the_top_eV": -0.01, "rev-vdW-DF2_prefactor_over_the_top_at_300_°C_per_s": "5.0e+12", "log10_rate_constant_per_s": {"rev-vdW-DF2": [12.8, 12.8, 12.8], "r²SCAN+rVV10": [12.7, 12.7, 12.8], "optB88-vdW": [12.9, 12.9, 12.9], "RPBE": [12.8, 12.8, 12.8], "range": [0.2, 0.2, 0.1], "range_without_RPBE": [0.2, 0.2, 0.1]}}, "backward": {"rev-vdW-DF2_zero_point_change_to_the_top_eV": -0.02, "rev-vdW-DF2_prefactor_over_the_top_at_300_°C_per_s": "1.2e+13", "log10_rate_constant_per_s": {"rev-vdW-DF2": [9.4, 10.1, 10.6], "r²SCAN+rVV10": [7.2, 8.3, 9.1], "optB88-vdW": [11.4, 11.8, 12.0], "RPBE": [9.3, 10.0, 10.5], "range": [4.2, 3.5, 2.9], "range_without_RPBE": [4.2, 3.5, 2.9]}}, "from_the_gas": {"about": "Of an ideal gas that is trapped at every collision, and then either leaves or takes this step, on 15 sites a nm².", "collisions_per_site_and_s_at_10_Pa": [9900.0, 9000.0, 8300.0], "log10_chance_per_collision": {"rev-vdW-DF2": [0.0, 0.0, 0.0], "r²SCAN+rVV10": [0.0, 0.0, 0.0], "optB88-vdW": [0.0, 0.0, 0.0], "RPBE": [0.0, 0.0, 0.0], "range": [0.0, 0.0, 0.0], "range_without_RPBE": [0.0, 0.0, 0.0]}}}, "in_rev-vdW-DF2": {"apart": {"SiH3Cl*": "Si to 2 Co and 1 Si; H to 1 Co (×2); Cl to 1 Co", "H*": "H to 1 Co and 1 Si", "SiH2Cl*": "Si to 4 Co and 3 Si; H to 1 Co (×2); Cl to 1 Co"}, "along_the_path": {"before": {"eV_against_the_top_on_the_structures_mesh": 0.0, "parting_Si1–H2_Å": 1.87, "bonded": "Si to 2 Co and 1 Si; H to 1 Co (×2); Cl to 1 Co"}, "top": {"eV_against_the_top_on_the_structures_mesh": 0.0, "parting_Si1–H2_Å": 2.15, "bonded": "Si to 2 Co and 1 Si; H to 1 Co (×2); Cl to 1 Co"}, "after": {"eV_against_the_top_on_the_structures_mesh": -0.02, "parting_Si1–H2_Å": 2.57, "bonded": "Si to 2 Co and 1 Si; H to 1 Co (×2); Cl to 1 Co"}}, "at_the_top": {"bonds_to_the_slab_Å": {"Si1–Co(l)": [2.26, 2.33], "Si1–Si(s)": [2.66], "H2–Co(l)": [1.51], "H4–Co(l)": [1.54], "Cl5–Co(l)": [2.31]}, "own_bonds_Å": {"Si1–H3": 1.49, "Si1–H4": 1.79, "Si1–Cl5": 2.23}, "bader_charge_e": -0.12, "bader_charges_e": {"Si1": 1.73, "H2": -0.19, "H3": -0.63, "H4": -0.36, "Cl5": -0.67}, "work_function_eV": {"the_layer_alone": 4.79, "with_it": 4.99}, "wavenumbers_cm-1": "100i 101 139 191 217 283 314 351 421 686 714 832 1779 1898 2124", "structure_Å": "Si1 0.00 0.00 1.84; H2 2.13 0.28 1.84; H3 0.02 0.68 3.17; H4 -1.79 -0.06 1.89; Cl5 0.01 -2.12 2.53; Si(s) -0.03 1.54 -0.33; Co(l) -1.79 0.34 0.40; Co(l) 1.70 0.31 0.39; Co(l) -0.04 -2.93 0.37"}}, "notes": ["SiH3Cl* is bound differently on the clean face (no bond to the slab), so the two faces' values are of unlike states.", "The two faces' tops are bound in unlike ways, so their difference includes a change of path."], "doubts": ["Some of these results are doubtful; see the notes after them."], "notes_on_the_results": {"doubts": ["SiH3Cl* has a moment in r²SCAN+rVV10 that differs from rev-vdW-DF2's by over 2 μB, so that energy may include the slab's own magnetism.", "In rev-vdW-DF2 1 of 2 starts of SiH3Cl* didn't stay as they were. The lowest of those became SiH2Cl* + H*, 0.03 eV below the given state, which may be short-lived.", "On PET-MAD 31 of 40 starts of SiH3Cl* broke up, so it may split as it lands. Its state is only the lowest that stayed whole.", "H* has a moment in r²SCAN+rVV10 that differs from rev-vdW-DF2's by over 2 μB, so that energy may include the slab's own magnetism.", "SiH2Cl* has a moment in r²SCAN+rVV10 that differs from rev-vdW-DF2's by over 2 μB, so that energy may include the slab's own magnetism.", "The top has a moment in r²SCAN+rVV10 that differs from rev-vdW-DF2's by over 2 μB, so that energy may include the slab's own magnetism.", "The layer alone has a moment in r²SCAN+rVV10 that differs from rev-vdW-DF2's by over 2 μB, so that energy may include the slab's own magnetism."]}, "run_times": ["a search for a fragment's layers with the learned potential PET-MAD (134 atoms): 1,951 s on 16 vCPUs (AMD EPYC).", "anneals by molecular dynamics, and relaxations with a learned potential, and not DFT (114 atoms): 98 s on one shared H100.", "relaxations with a learned potential, and not DFT (114 atoms): 1 s on one shared H100.", "rev-vdW-DF2 relaxation of a slab in our DFT code, 5 runs (114 atoms): 55 to 277 s each on 16 vCPUs (AMD EPYC).", "rev-vdW-DF2 single point on a slab in our DFT code, with a search for lower electronic states, 3 runs (114 to 119 atoms): 68 to 918 s each on 16 vCPUs (AMD EPYC, Intel Xeon).", "a search for a fragment's poses with the learned potential PET-MAD (119 atoms): 589 s on 16 vCPUs (AMD EPYC).", "a search for a step's saddles with the learned potential PET-MAD (119 atoms): 821 s on 16 vCPUs (AMD EPYC).", "rev-vdW-DF2 search for a saddle and its ends in our DFT code, with the learned potential PET-MAD choosing the steps, 3 runs (119 atoms): 201 to 1,358 s each on 16 vCPUs (AMD EPYC, Intel Xeon).", "r²SCAN+rVV10 single point on a slab in our DFT code, with a search for lower electronic states, 2 runs (114 to 119 atoms): 173 s each on 16 vCPUs (AMD EPYC).", "optB88-vdW single point on a slab in our DFT code, with a search for lower electronic states, 2 runs (114 to 119 atoms): 67 to 88 s each on 16 vCPUs (AMD EPYC, Intel Xeon).", "RPBE single point on a slab in our DFT code, with a search for lower electronic states, 2 runs (114 to 119 atoms): 55 to 99 s each on 16 vCPUs (AMD EPYC, Intel Xeon).", "r²SCAN+rVV10 single point on a slab in our DFT code, with a search for lower electronic states, 2 runs (114 to 119 atoms): 503 to 645 s each on 32 vCPUs (AMD EPYC, Intel Xeon).", "rev-vdW-DF2 force constants of an adsorbate by finite differences in our DFT code (119 atoms): 585 s on 16 vCPUs (AMD EPYC)."]}